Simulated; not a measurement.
{"formula": "Hg3BeTe4", "space_group": "P-43m", "property": "Seebeck coefficient against doping and temperature", "of": {"carriers": "electrons"}, "method": {"name": "Boltzmann equation at a constant relaxation time, on r²SCAN's bands with spin–orbit coupling and without rVV10", "program": "The DFT code and BoltzTraP2 26.3.1", "known_error": "In our tests on 18 doped crystals with gaps under 1 eV in r²SCAN, it missed 76 measured coefficients by 24 μV/K in the median, and nine in ten by under 100."}, "notes": ["BoltzTraP2 interpolated the bands from 84 k-points that symmetry leaves distinct, and misses further points near the edges by about 1 meV.", "The undoped values hang on the gap, and the coefficient above all on the assumption that electrons and holes have the same relaxation time. At 300 K they hold only for a perfect crystal, since a real one's defects can outnumber so few carriers.", "Each mass is that of one parabolic band with as many electrons and the same conductivity or Seebeck coefficient. Those are of the electrons alone, and count the undoped crystal's own among them.", "While one sign of carrier conducts, the coefficient depends on how the relaxation time changes with energy, and not on its length. The second set of values has scattering in proportion to the density of states, which in doped crystals missed measurements by more, nearly always falling short, and sometimes had the wrong sign.", "Doping only moves the Fermi level in the static crystal's bands, which is crude at 10²¹ per cm³. Phonon drag and polarons are left out, and whether the crystal can be so doped or so heated isn't calculated.", "The remaining notes are on the crystal's structure and ground state.", "The ground state's two gaps alone don't show whether spin–orbit coupling has inverted the bands.", "Without spin–orbit coupling, a narrow gap in r²SCAN+rVV10 of a compound of Sb, Te, Hg or Tl can be too wide as well as too narrow.", "With spin–orbit coupling a gap in r²SCAN+rVV10 is usually too narrow, unless the bands are inverted, so it needn't be nearer the real one than the gap without."], "caution": "Some of these results are doubtful; see the notes after them.", "values": {"net_doping_per_cm3": [1e+18, 1e+19, 1e+20, 1e+21], "seebeck_coefficient_microvolt_per_K": {"300 K": [-120, -43, null, null], "600 K": [-189, -88, null, null], "900 K": [-151, -137, null, null]}, "seebeck_coefficient_with_scattering_by_density_of_states_microvolt_per_K": {"300 K": [-60, -5, null, null], "600 K": [-120, -17, null, null], "900 K": [-112, -38, null, null]}, "conductivity_over_relaxation_time_1e18_per_ohm_m_s": {"300 K": [0.49, 2.9, null, null], "600 K": [0.46, 2.8, null, null], "900 K": [0.9, 2.5, null, null]}, "undoped_seebeck_coefficient_microvolt_per_K": {"300 K": -395, "600 K": -191, "900 K": -136}, "undoped_seebeck_coefficient_with_scattering_by_density_of_states_microvolt_per_K": {"300 K": -415, "600 K": -190, "900 K": -126}, "undoped_conductivity_over_relaxation_time_1e18_per_ohm_m_s": {"300 K": 0.0055, "600 K": 0.2, "900 K": 0.78}, "undoped_carriers_of_each_sign_per_cm3": {"300 K": 8700000000000000.0, "600 K": 4.3e+17, "900 K": 2.2e+18}, "fermi_level_above_the_conduction_band_bottom_eV": {"300 K": [0.07, 0.26, null, null], "600 K": [0.04, 0.24, null, null], "900 K": [0.06, 0.21, null, null]}, "conductivity_mass_in_electron_masses": {"300 K": [0.058, 0.096, null, null], "600 K": [0.07, 0.1, null, null], "900 K": [0.091, 0.11, null, null]}, "seebeck_mass_in_electron_masses": {"300 K": [0.045, 0.066, null, null], "600 K": [0.052, 0.072, null, null], "900 K": [0.068, 0.087, null, null]}, "highest_power_factor_over_relaxation_time_1e10_W_per_m_K2_s": {"300 K": 0.87, "600 K": 5.4, "900 K": 14}, "doping_at_that_power_factor_per_cm3": {"300 K": 5e+19, "600 K": 6e+19, "900 K": 8e+19}, "seebeck_coefficient_at_that_power_factor_microvolt_per_K": {"300 K": -33, "600 K": -76, "900 K": -112}, "with_a_coefficient_of_at_least_100_microvolt_per_K": {"highest_power_factor_over_relaxation_time_1e10_W_per_m_K2_s": {"300 K": 0.71, "600 K": 2.1}, "doping_at_that_power_factor_per_cm3": {"300 K": 9e+17, "600 K": 7e+18}, "seebeck_coefficient_at_that_power_factor_microvolt_per_K": {"300 K": -129, "600 K": -101}}, "gap_of_these_bands_eV": 0.29}, "structure": {"cell": {"a": 6.295}, "sites": [["Hg", "3c", 0, 0.5, 0.5], ["Be", "1a", 0, 0, 0], ["Te", "4e", 0.227, 0.227, 0.227]], "relaxed_in": "r²SCAN+rVV10", "starting_structure": "a calculated one, made by putting other elements into a structure from the Materials Project or the Crystallography Open Database and relaxing it with the learned potential PET-OMat"}, "ground_state": {"method": "r²SCAN+rVV10", "program": "dft", "energy_above_hull_meV_per_atom": 28, "magnetic_order": "none"}, "notes_on_the_results": {"notes": ["The undoped crystal's own electrons and holes change the coefficient by 10 μV/K or more up to 10¹⁸ per cm³ at 600 K and up to 10¹⁸ at 900 K, and the second set's often at heavier doping and lower temperature too. Those values hang on the gap, and on giving electrons and holes the same relaxation time. r²SCAN usually makes a gap too narrow. HSE06 gives these bands a gap of 0.63 eV.", "The bands have a gap of 0.29 eV, against a gap of 0.54 eV without spin–orbit coupling.", "Within 0.3 eV of their bottom, the conduction bands have minima at Γ (one valley).", "A null Seebeck coefficient at one doping is where the Fermi level would lie over 0.5 eV beyond the gap, which wasn't calculated.", "The highest power factor is sought among the dopings of 10¹⁷ to 10²¹ per cm³ that give the coefficient the carriers' own sign, and leave the Fermi level within 0.5 eV of the gap. At 300, 600 and 900 K it is still rising at one of those limits. At 300 and 600 K its coefficient is under 100 μV/K in size, so the carriers' own conduction of heat would leave a poor thermoelectric."]}, "run_times": {"this_property": ["r²SCAN single point, 2 runs (8 atoms): 8 s (54 k-points) and 9 s (256 k-points) on 4 vCPUs (AMD EPYC).", "r²SCAN single point with band energies, 2 runs (8 atoms, 5×5×5 k-mesh): 8 s (bands at 2 k-points) and 12 s (bands at 36 k-points) on 4 vCPUs (AMD EPYC).", "r²SCAN+SOC single point with band energies, 4 runs (8 atoms, 5×5×5 k-mesh): from 10 s (bands at 8 k-points) to 25 s (bands at 60 k-points) on 16 vCPUs (AMD EPYC), summing to 66 s.", "BoltzTraP2, band interpolation and Boltzmann transport (8 atoms, 14 bands, 84 irreducible k-points): 10 s on 4 vCPUs (Intel Xeon).", "BoltzTraP2, band interpolation and search for valleys (8 atoms, 14 bands, 84 irreducible k-points): 8 s on 4 vCPUs (Intel Xeon).", "Together these used 21 vCPU-minutes."]}}